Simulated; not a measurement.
{"formula": "Mo", "space_group": "Im-3m", "property": "sound speeds, the Debye temperature, and rough estimates of the thermal conductivity", "method": {"name": "Christoffel's equation for sound, starting from the crystal as relaxed in revPBE+D3", "program": "dft", "run_in": "revPBE+D3", "by_quantity": ["Debye temperature, longitudinal speed of sound, transverse speed of sound: revPBE+D3, from the elastic constants"], "in_general": "The elastic constants, from strained cells in the ground state's own method, give the speeds and the Debye temperature. Cahill's model gives the conductivity of a glass, and Slack's formula a rough one for the crystal, with no scattering calculated and the anharmonicity guessed from Poisson's ratio. In our test on 51 measured crystals, with r²SCAN's elastic constants, Slack's was typically off by a factor of 2.6, either way. The ground state's own program gives the stresses. Our own scripts fit the elastic constants to them, and apply the published formulas."}, "values": {"longitudinal_sound_speed_of_a_polycrystal_in_km/s": 6.66, "shear_sound_speed_of_a_polycrystal_in_km/s": 3.6, "Debye_mean_of_the_sound_speeds_in_km/s": 4.01, "highest_sound_speed_in_any_direction_in_km/s": 6.96, "lowest_sound_speed_in_any_direction_in_km/s": 3.36, "acoustic_impedance_of_a_polycrystal_in_MRayl": 70.4, "Debye_temperature_from_the_elastic_constants_in_K": 483, "least_lattice_thermal_conductivity_at_300_K_by_Cahill's_model_in_W/(m_K)": 1.06, "lattice_thermal_conductivity_at_300_K_by_Slack's_formula_in_W/(m_K)": null}, "structure": {"cell": {"a": 3.114}, "sites": [["Mo", "2a", 0, 0, 0]], "relaxed_in": "revPBE+D3", "starting_structure": "a measured one from the Crystallography Open Database"}, "notes_on_the_results": {"notes": ["Sound, from the elastic constants by the DFT code's revPBE+D3: in a polycrystal 6.66 km/s lengthwise and 3.60 in shear, from a bulk modulus of 286 GPa, a shear modulus of 137 GPa and a density of 10.56 g/cm³. Its acoustic impedance is 70.4 MRayl.", "The three waves' speeds in km/s are 6.96, 3.36 and 3.36 along a. Over all directions they range from 3.36 to 6.96.", "Debye temperature: 483 K, from a mean speed of 4.01 km/s, which is over the single crystal's directions and weights the slowest waves most.", "Cahill's model gives 1.06 W/(m K) at 300 K for the conductivity that its lattice would have as a glass, which is roughly the least that it could have.", "In revPBE+D3 it is a metal, whose electrons carry and scatter heat, so Slack's estimate is left out."]}, "run_times": {"this_calculation": ["revPBE+D3 relaxation in a fixed cell for the elastic constants, 2 runs (1 atom, 30×30×30 k-mesh, 1 step): 6 s each on 4 vCPUs (AMD EPYC)."]}}